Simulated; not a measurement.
{"what": "The passage of one Pb atom through graphene with a four-atom hole (one C and its three neighbours) whose 6 rim atoms each carry one H.", "series": ["Metals through graphene with a four-atom hole (one C and its three neighbours) whose 6 rim atoms each carry one H (the metal changes)", "Pb through openings in graphene (the opening changes)"], "method": "Plane-wave PAW DFT in our DFT code, with a smooth cutoff about 510 eV, Gaussian smearing of 0.05 eV, a dipole correction and a search for lower electronic states at each minimum and top. Structures, and every value that names no other method, are from r²SCAN+rVV10 on a shifted 2×2 k-mesh, at its own lattice constant. The values of HSE06+rVV10, rev-vdW-DF2, RPBE are single points at those structures, and not their own minima or saddles. HSE06's rVV10 has our DFT code's own fitted damping. RPBE has no dispersion. Each value under energies includes the change that r²SCAN+rVV10 gave on a shifted 4×4 k-mesh. The periodic cell is neutral, with one guest, and the sheet free-standing, with no substrate, metal film or field. Energies are static, with no zero-point or thermal terms, and with collinear spin and no spin–orbit coupling.", "search": "The learned potential PET-MAD-S 1.6 proposed the structures: it dropped the atom on up to ten spots of each face (or of one, where they're alike) and put it at 16 random places in the sheet, all within 3.0 Å of the defect's middle, and relaxed 4 ways through, of which 1 had its minima relaxed in DFT. The minima and tops given here were then relaxed in r²SCAN+rVV10, with every atom free and the cell fixed, the tops by a climbing elastic band. The atom was also dropped into the widest channel in r²SCAN+rVV10 itself. The path is the lowest over all those hops, which may be joined through copies by symmetry. Hops that looked far lower than the highest weren't climbed. No path was tried on which the atom stays behind in place of one of the sheet's, so a lower route may exist. The landings and the path were chosen on the coarser k-mesh. In choosing the deepest minimum, one more within 0.15 eV of the lowest was also compared on the finer one.", "lab_check": "The barriers are unchecked, as we found no measured one for a metal's passage through a known opening. Against related measurements, mostly on supported sheets or bulk crystals, r²SCAN+rVV10 missed two of our marks. Taking a top under the free atom's energy plus 0.3 eV as passable, it gave 4 of 5 reported outcomes (3 of them inferred with DFT's help), but not the only one that was blocked, Au at bilayer silica. For K on graphene it gave a binding 46% (0.46 eV) stronger, and a height just over 7% lower, than those on graphite, against marks of 25% and 7%. It met our marks on 6 bond lengths in graphene's holes (1.2% off on average; 4 are EXAFS fits of N-doped carbon powders) and on adatoms' sites and magnetism (5 of 6 right, but not Co's site).", "known_errors": "The search can miss a lower path or minimum. A second one, with other random starts and twice the effort, moved 5 of 58 random cases' barriers by over 0.1 eV: one down by 0.4 eV (53%), and four up by 8 to 14%. Another learned potential led DFT to a barrier over 0.1 eV lower in 2 of 27 (by 4 to 5%), and to such a deeper minimum in 1 of 28 (by 7% of its binding). Cells about twice as large moved 10 barriers by 0.05 eV on average (1.5% of their mean, but 45% of the smallest), and their binding energies by up to 7%, though the cases that depend most on the k-mesh weren't among them. In 4 cases VASP, on the same structures, differed by up to 0.02 eV in the barrier (at most 8%) and up to 0.13 eV in the binding energy (29% of that one).", "definitions": "A minimum counts if the guest has pulled none of the sheet's atoms from its place and lies within 3.8 Å of the defect's axis, or else only where no other was found. A landing is the lowest such one that an atom dropped from that side relaxed into, which can lie within the sheet, or at which the proposed paths stopped at over 0.5 Å from the middle on that side, if the way from there has the same top. A barrier is the path's top over that landing, so it leaves out the energy to get away again afterwards. The binding energy is the free atom's and the empty sheet's, less that of the deepest minimum that counts, which needn't lie on the path. A height is over the sheet's middle plane, as that lies about the atom. The solid metal is fcc Pb.", "empty_sheet": {"cell": "C68H6", "unstrained_lattice_constant_A": 2.455, "faces_are_alike": true, "widest_straight_channel_radius_to_the_nuclei_A": 1.66, "buckling_A": 1.85, "cell_moment_muB": {"r²SCAN+rVV10": 2.0, "HSE06+rVV10": 2.0, "rev-vdW-DF2": 2.0, "RPBE": 2.0}, "work_function_of_the_upper_face_eV": 4.23, "about": "This is the lowest form that was found from starts near the plain cut. One whose atoms have hopped to other sites could be lower.", "largest_move_as_the_opening_relaxed_A": 1.59}, "free_atom_moment_muB": {"r²SCAN+rVV10": 2.0, "HSE06+rVV10": 2.0, "rev-vdW-DF2": 2.0, "RPBE": 2.0}, "energies": {"barrier_from_above_eV": {"r²SCAN+rVV10": 1.68, "HSE06+rVV10": 1.74, "rev-vdW-DF2": 1.57, "RPBE": 1.52}, "binding_energy_eV": {"r²SCAN+rVV10": 1.28, "HSE06+rVV10": 1.47, "rev-vdW-DF2": 1.53, "RPBE": 0.74}, "top_over_the_free_atom_eV": {"r²SCAN+rVV10": 0.41, "HSE06+rVV10": 0.28, "rev-vdW-DF2": 0.04, "RPBE": 0.78}, "deepest_minimum_over_the_solid_metal_eV": {"r²SCAN+rVV10": 1.83}, "top_over_the_solid_metal_eV": {"r²SCAN+rVV10": 3.51}, "deepest_minimum_over_an_adatom_on_the_perfect_sheet_eV": {"r²SCAN+rVV10": -0.8, "HSE06+rVV10": -1.01, "rev-vdW-DF2": -1.06, "RPBE": -0.76}, "top_over_an_adatom_on_the_perfect_sheet_eV": {"r²SCAN+rVV10": 0.88, "HSE06+rVV10": 0.74, "rev-vdW-DF2": 0.51, "RPBE": 0.75}}, "agreement": {"barrier_from_above": "The 4 functionals span 0.22 eV (13% of r²SCAN+rVV10's value), and agree on the sign.", "binding_energy": "The 4 functionals span 0.79 eV (62% of r²SCAN+rVV10's value), and agree on the sign.", "top_over_the_free_atom": "The 4 functionals span 0.74 eV (180% of r²SCAN+rVV10's value), and agree on the sign."}, "rates": {"about": "log₁₀ of the passages a second of an atom at the upper landing, by Arrhenius's law with an assumed, and not calculated, attempt frequency of 10¹³ per second. It leaves out getting away on the far side, and the atom's leaving by easier ways.", "at_100_C": {"r²SCAN+rVV10": -9.7, "HSE06+rVV10": -10.5, "rev-vdW-DF2": -8.2, "RPBE": -7.5, "spread_in_decades": 3.0}, "at_400_C": {"r²SCAN+rVV10": 0.4, "HSE06+rVV10": 0.0, "rev-vdW-DF2": 1.2, "RPBE": 1.6, "spread_in_decades": 1.6}}, "landing_from_above": {"height_A": 1.78, "nearest_neighbours_A": {"C": [2.41, 2.41]}, "guest_hirshfeld_moment_muB": 0.0, "guest_bader_charge_e": 0.91, "largest_move_of_a_sheet_atom_A": 1.77, "cell_moment_muB": {"r²SCAN+rVV10": 0.0, "HSE06+rVV10": 0.0, "rev-vdW-DF2": 0.0, "RPBE": 0.0}, "work_function_of_the_upper_face_eV": 3.78}, "top_of_the_path": {"height_A": -0.33, "nearest_neighbours_A": {"C": [2.32, 2.33]}, "guest_hirshfeld_moment_muB": 0.0, "guest_bader_charge_e": 0.9, "largest_move_of_a_sheet_atom_A": 1.56, "cell_moment_muB": {"r²SCAN+rVV10": 0.0, "HSE06+rVV10": 0.0, "rev-vdW-DF2": 0.0, "RPBE": 0.0}, "work_function_of_the_upper_face_eV": 4.13, "energy_of_bending_the_sheet_alone_eV": 2.87}, "path": {"about": "From above to below, in r²SCAN+rVV10, without the finer mesh. Energies count from the landing from above, and the images' include the smearing's entropy.", "steps": [{"minimum_eV": 0.0, "height_A": 1.78, "nearest_neighbours_A": {"C": [2.41, 2.41]}}, {"hop": "climbed", "top_eV": 1.72, "images_height_A": [1.78, 1.72, 1.44, -0.33, -1.85, -2.05, -1.67, -1.75, -1.78], "images_eV": [0.0, 0.7, 0.95, 1.72, 0.91, 0.66, 0.82, 0.49, 0.05], "images_cell_moment_muB": [0, 0, 0, 0, 0, 0, 0, 0, 0], "its_dips_relaxed": [{"minimum_eV": 0.63, "height_A": -2.08, "nearest_neighbours_A": {"C": [2.33, 2.46]}}]}, {"minimum_eV": 0.0, "height_A": -1.78, "nearest_neighbours_A": {"C": [2.41, 2.41]}}], "crosses_this_far_from_the_axis_A": 0.7}, "structures": {"about": "Cartesian positions in Å, from r²SCAN+rVV10, of the guest and of 24 of the sheet's atoms about its way.", "cell": [[14.728, 0.0, 0.0], [-7.364, 12.755, 0.0], [0.0, 0.0, 14.0]], "empty": ["C -1.37 2.21 0.92", "C -1.26 3.55 0.54", "C 1.23 -2.29 -0.92", "C 2.45 -2.87 -0.54", "C 2.52 0.05 -0.02", "C 3.68 -0.70 -0.20", "C 1.30 2.16 0.02", "C 2.51 1.45 0.00", "C 1.24 3.54 0.20", "C -3.67 -0.69 0.25", "C -3.65 -2.11 0.00", "C -2.43 -2.83 -0.25", "C -2.55 0.05 0.67", "C -3.72 2.15 0.33", "C -2.54 1.46 0.68", "C 0.00 -4.30 -0.33", "C -1.23 -2.23 -0.67", "C -0.01 -2.93 -0.68", "H -1.23 -1.19 -0.97", "H -1.65 -0.47 0.97", "H -0.54 1.70 1.38", "H 0.41 1.59 -0.18", "H 1.58 -0.44 0.17", "H 1.20 -1.31 -1.38"], "landing_from_above": ["Pb 1.72 -0.97 1.19", "C -1.31 2.18 0.70", "C -1.24 3.53 0.36", "C 1.16 -2.27 -0.75", "C 2.45 -2.89 -0.54", "C 2.55 0.12 -0.79", "C 3.73 -0.68 -0.55", "C 1.33 2.23 -0.52", "C 2.52 1.53 -0.50", "C 1.24 3.56 -0.09", "C -3.68 -0.69 0.41", "C -3.67 -2.12 0.21", "C -2.46 -2.85 -0.03", "C -2.54 0.05 0.74", "C -3.72 2.15 0.38", "C -2.51 1.45 0.64", "C -0.02 -4.31 -0.10", "C -1.27 -2.26 -0.45", "C -0.07 -2.95 -0.45", "H -1.26 -1.23 -0.77", "H -1.63 -0.46 1.00", "H -0.41 1.64 0.95", "H 0.44 1.71 -0.84", "H 1.86 -0.16 -1.56", "H 1.05 -1.53 -1.53"], "top_of_the_path": ["Pb -0.63 -0.32 -0.41", "C -1.31 2.21 0.84", "C -1.22 3.58 0.50", "C 1.19 -2.41 -1.15", "C 2.46 -2.89 -0.70", "C 2.61 0.19 -0.82", "C 3.71 -0.64 -0.57", "C 1.37 2.29 -0.44", "C 2.56 1.55 -0.45", "C 1.27 3.58 0.05", "C -3.67 -0.71 0.34", "C -3.65 -2.11 0.02", "C -2.48 -2.89 -0.31", "C -2.51 -0.01 0.94", "C -3.69 2.15 0.50", "C -2.48 1.47 0.81", "C 0.00 -4.31 -0.26", "C -1.35 -2.41 -1.11", "C -0.03 -3.04 -0.88", "H -1.62 -2.15 -2.14", "H -2.21 -0.43 1.90", "H -0.39 1.73 1.15", "H 0.47 1.84 -0.84", "H 1.74 -0.19 -1.30", "H 1.18 -1.59 -1.85"]}, "run_times": ["relaxation with r²SCAN+rVV10 in our DFT code (2 atoms): 4 s on 8 vCPUs (AMD EPYC).", "starting structures, relaxed by the learned potential PET-MAD-S 1.6 (74 atoms): 132 s on 4 vCPUs (AMD EPYC).", "r²SCAN+rVV10 relaxations in our DFT code, with searches for lower electronic states, 18 runs (74 to 75 atoms): 225 to 1,562 s each on 16 vCPUs (AMD EPYC, Intel Xeon).", "a search for resting places and paths, by the learned potential PET-MAD-S 1.6 (75 atoms): 742 s on 8 vCPUs (AMD EPYC).", "r²SCAN+rVV10 climbing elastic band in our DFT code, with a search for lower electronic states at its top (75 atoms): 511 s on 16 vCPUs (AMD EPYC).", "single points in our DFT code, with searches for lower electronic states, by r²SCAN+rVV10, rev-vdW-DF2, RPBE, 5 runs (1 to 75 atoms): 259 to 1,476 s each on 16 vCPUs (AMD EPYC, AMD EPYC 9755, Intel Xeon).", "HSE06+rVV10 single point in our DFT code, started from r²SCAN+rVV10's, with searches for lower electronic states, 2 runs (75 atoms): 37 to 61 s each on one H100.", "single points in our DFT code, with searches for lower electronic states, by r²SCAN+rVV10 (74 atoms): 312 s on 16 vCPUs (Intel Xeon).", "HSE06+rVV10 single point in our DFT code, started from r²SCAN+rVV10's, with searches for lower electronic states, 2 runs (1 to 74 atoms): 31 to 47 s each on one H200.", "r²SCAN+rVV10 relaxation of the solid metal in our DFT code (1 atoms): 18 s on 8 vCPUs (AMD EPYC)."]}